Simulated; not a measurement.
{"formula": "Pt3Ga5Si", "space_group": "C2/c", "property": "Bader charges", "method": {"name": "r²SCAN, with Bader's analysis of the density", "program": "our DFT code", "known_error": "In our tests on over 100 crystals, our DFT code's and VASP's mean charges of an element differed by 0.01 e in the median, and by about 0.3 e at most, in perchlorates, where our DFT code's match a calculation with all the electrons."}, "notes": ["Sites are numbered by element in the order of the structure's list, and are given only where an element's atoms differ by 0.05 e or more.", "A Bader charge is not an oxidation state: in a salt it's usually smaller, and in an alloy it also counts how the atoms share the space.", "Our own script averages the atoms' charges, and gives any maximum of the density on a bond between two like atoms of a non-metal or metalloid to those atoms.", "Electrons between the atoms, as in an electride, count as an atom's unless the density has a maximum there.", "The values leave out spin–orbit coupling."], "structure": {"cell": {"a": 13.161, "b": 5.924, "c": 8.345, "beta": 108.77}, "sites": [["Pt", "4a", 0, 0, 0], ["Pt", "8f", 0.1583, 0.4839, 0.3293], ["Ga", "4e", 0, 0.7536, 0.25], ["Ga", "8f", 0.1679, 0.2509, 0.5893], ["Ga", "8f", 0.1702, 0.2445, 0.0803], ["Si", "4e", 0, 0.2348, 0.25]], "relaxed_in": "r²SCAN", "starting_structure": "a calculated one from the Alexandria database"}, "values": {"mean_charges_e": {"Pt": -1.49, "Ga": 0.71, "Si": 0.95}, "charges_of_unlike_sites_e": {"Ga1": 0.75, "Ga2": 0.71, "Ga3": 0.67}, "mean_basin_volumes_Å3": {"Pt": 23.7, "Ga": 13.9, "Si": 13.2}}, "ground_state": {"method": "r²SCAN", "program": "our DFT code", "energy_above_hull_meV_per_atom": 1, "magnetic_order": "none"}, "run_times": {"this_property": ["Our DFT code, r²SCAN single point with Bader charges (18 atoms, 288 k-points): 28 s on 16 vCPUs (AMD EPYC)."]}}